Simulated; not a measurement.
{"formula": "AgTeO2(NO3)", "space_group": "Pbcn", "property": "electronic permittivity and Born charges", "method": {"name": "HSE06 perturbation theory, with the ions held, on the structure from r²SCAN", "program": "dft", "known_error": "In our tests of HSE06 on 19 crystals without moments, the electronic permittivity was typically 2% from the measured one, and at worst 35% too low."}, "notes": ["The indices and the reflectance, at normal incidence, hold well below the gap and above the vibrations, and the polarisability is by Clausius and Mossotti's relation. A single permittivity is a mean over directions, and the single index and the reflectance follow from the mean electronic permittivity. The principal indices are listed lowest first, and the birefringence is their spread.", "Tensors have x along a and y in the plane of a and b, and a Born tensor is that of the atom at its site's listed position, with a row for each direction of the field. An element's sites are numbered in the structure's order.", "The structure's stability wasn't tested in HSE06.", "The values leave out spin–orbit coupling.", "The remaining notes are on the crystal's structure and ground state.", "r²SCAN puts Cu's and Ag's filled d levels too high, so such a compound's gap is typically 0.8 to 1.5 eV too narrow, and can close."], "structure": {"cell": {"a": 5.561, "b": 14.187, "c": 5.316}, "sites": [["Ag", "4c", 0, 0.1168, 0.25], ["N", "4c", 0, 0.7567, 0.25], ["Te", "4c", 0, 0.4381, 0.25], ["O", "4c", 0, 0.846, 0.25], ["O", "8d", 0.144, 0.2864, 0.6113], ["O", "8d", 0.2056, 0.4772, 0.9369]], "relaxed_in": "r²SCAN", "starting_structure": "a measured one from the Crystallography Open Database"}, "values": {"electronic_permittivity": 3.71, "refractive_index": 1.93, "principal_refractive_indices": [1.869, 1.898, 2.006], "birefringence": 0.136, "reflectance_below_the_gap": 0.1, "electronic_polarisability_Å3_per_formula_unit": 11.9, "electronic_permittivity_tensor": [[3.49, 0, 0], [0, 3.6, 0], [0, 0, 4.02]], "born_charges_e": [{"site": "Ag", "mean": 1.43, "tensor": [[1.64, 0, 0.09], [0, 1.35, 0], [0.2, 0, 1.3]]}, {"site": "N", "mean": 2.32, "tensor": [[1.71, 0, -1.56], [0, 3.63, 0], [-1.55, 0, 1.62]]}, {"site": "Te", "mean": 4.11, "tensor": [[2.94, 0, -0.3], [0, 3.21, 0], [-0.07, 0, 6.19]]}, {"site": "O1", "mean": -1.45, "tensor": [[-0.9, 0, 0.14], [0, -2.64, 0], [0.12, 0, -0.8]]}, {"site": "O2", "mean": -1.26, "tensor": [[-1.24, -0.53, 0.71], [-0.5, -1.3, 0.57], [0.66, 0.57, -1.23]]}, {"site": "O3", "mean": -1.95, "tensor": [[-1.45, 0.25, 0.26], [0.27, -1.48, 0.35], [0.18, 1.39, -2.92]]}]}, "ground_state": {"method": "r²SCAN", "program": "dft", "energy_above_hull_meV_per_atom": 15, "magnetic_order": "none"}, "run_times": {"this_property": ["HSE06 single point (32 atoms, 12 k-points): 31 s on 16 vCPUs (Intel Xeon).", "HSE06 DFPT permittivity and Born charges with their ground state (32 atoms, 12 k-points, further k-points of its own for the field's response): 3.2 min on 32 vCPUs (Intel Xeon).", "Together these used 1.9 vCPU-hours."]}}